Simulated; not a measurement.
{"formula": "Mo6AlSi", "space_group": "Pm-3", "property": "plasma frequency and Fermi velocity", "method": {"name": "r²SCAN", "program": "The DFT code and BoltzTraP2 26.3.1", "known_error": "In our tests on 28 metals, its plasma frequencies missed the measured ones by 13% in the median and were mostly too high, most of all in the magnets Fe and FeSn, at 1.7 and 2.6 times the measured."}, "notes": ["BoltzTraP2 interpolated the bands from 121 irreducible k-points. The sums over the Fermi surface are at 300 K, without spin–orbit coupling. The plasma frequency is Drude's, unscreened. All electrons are taken to have one mean free path λ, which isn't calculated. Correlations that make electrons heavier are left out."], "values": {"plasma_frequency_eV": 5.15, "rms_fermi_velocity_1e5_m_per_s": 5.62, "resistivity_times_mean_free_path_1e-16_ohm_m2": 10.7}, "structure": {"cell": {"a": 4.916}, "sites": [["Mo", "6f", 0.2519, 0, 0.5], ["Al", "1a", 0, 0, 0], ["Si", "1b", 0.5, 0.5, 0.5]], "relaxed_in": "r²SCAN", "starting_structure": "a calculated one from the Materials Project"}, "ground_state": {"method": "r²SCAN", "program": "dft", "energy_above_hull_meV_per_atom": 0, "magnetic_order": "none"}, "notes_on_the_results": {"notes": ["On their own k-mesh, these sums have 0.48 states per eV and atom at the Fermi level."]}, "run_times": {"this_property": ["r²SCAN single point with band energies, 2 runs (8 atoms, 432 k-points): 11 s (bands at 48 k-points) and 13 s (bands at 121 k-points) on 4 vCPUs (AMD EPYC).", "r²SCAN single point with band energies (8 atoms, 432 k-points, bands at 320 k-points): 11 s on 16 vCPUs (AMD EPYC).", "BoltzTraP2, band interpolation and Boltzmann transport, 2 runs (8 atoms, 6 bands): 5 s (48 irreducible k-points) and 8 s (121 irreducible k-points) on 4 vCPUs (Intel Xeon).", "Together these used 5.4 vCPU-minutes."]}}